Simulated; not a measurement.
{"formula": "Sr3Pt3Cu", "space_group": "C2/m", "property": "Bader charges", "method": {"name": "r²SCAN, with Bader's analysis of the density", "program": "our DFT code", "known_error": "In our tests on over 100 crystals, our DFT code's and VASP's mean charges of an element differed by 0.01 e in the median, and by about 0.3 e at most, in perchlorates, where our DFT code's match a calculation with all the electrons."}, "notes": ["Sites are numbered by element in the order of the structure's list, and are given only where an element's atoms differ by 0.05 e or more.", "A Bader charge is not an oxidation state: in a salt it's usually smaller, and in an alloy it also counts how the atoms share the space.", "Our own script averages the atoms' charges, and gives any maximum of the density on a bond between two like atoms of a non-metal or metalloid to those atoms.", "Electrons between the atoms, as in an electride, count as an atom's unless the density has a maximum there.", "The values leave out spin–orbit coupling."], "values": {"mean_charges_e": {"Sr": 1.37, "Pt": -1.32, "Cu": -0.15}, "charges_of_unlike_sites_e": {"Sr1": 1.35, "Sr2": 1.35, "Sr3": 1.42, "Pt1": -1.13, "Pt2": -1.42, "Pt3": -1.42}, "mean_basin_volumes_Å3": {"Sr": 19.4, "Pt": 32.5, "Cu": 18.1}}, "structure": {"cell": {"a": 11.149, "b": 4.294, "c": 15.279, "beta": 108.34}, "sites": [["Sr", "4i", 0.0437, 0, 0.2755], ["Sr", "4i", 0.1729, 0, 0.5769], ["Sr", "4i", 0.3191, 0, 0.8971], ["Pt", "4i", 0.0539, 0, 0.9373], ["Pt", "4i", 0.3296, 0, 0.2661], ["Pt", "4i", 0.4627, 0, 0.5773], ["Cu", "4i", 0.3965, 0, 0.123]], "relaxed_in": "r²SCAN", "starting_structure": "a calculated one from the Alexandria database"}, "ground_state": {"method": "r²SCAN", "program": "our DFT code", "energy_above_hull_meV_per_atom": 45, "magnetic_order": "none"}, "run_times": {"this_property": ["Our DFT code, r²SCAN single point with Bader charges (14 atoms, 288 k-points): 26 s on 16 vCPUs (AMD EPYC)."]}}